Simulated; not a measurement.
{"formula": "Cs6MoP4", "space_group": "P6_3mc", "property": "refractive index and optical absorption", "method": {"name": "r²SCAN+rVV10 by independent particles, moved to HSE06's gap, without excitons, local fields, phonons or spin–orbit coupling", "program": "dft", "known_error": "In our tests on 54 crystals with direct gaps over 1.2 eV, it missed the refractive index measured below the gap by 3% on average, while Abbe numbers were about a quarter too high, and absorption near the edge was often only half the measured."}, "notes": ["The onsets share the error of HSE06's gap. In our tests on 150 semiconductors to which it gave 1 to 4 eV, HSE06 missed the measured gap by 0.3 eV on average, and was up to about 1 eV too narrow in ionic ones.", "Coordinates of k are in the reciprocal axes of the conventional cell."], "caution": "The crystal's structure or ground state is in some doubt; see the notes after the results.", "values": {"refractive_index_at_long_wavelengths": 2.52, "electronic_permittivity": 6.37, "refractive_index_at_589_nm": 3.04, "refractive_index_at_589_nm_by_polarisation": {"across c": 2.99, "along c": 3.18}, "birefringence_at_long_wavelengths": 0.038, "birefringence_at_589_nm": 0.182, "abbe_number": null, "onset_of_direct_absorption_at_1_per_μm_eV": 1.55, "onset_above_band_gap_eV": 0.54, "onset_of_direct_absorption_at_10_per_μm_eV": 1.88, "direct_absorption_at_589_nm_per_μm": 19, "efficiency_of_an_ideal_solar_cell_0.5_μm_thick_by_direct_absorption_percent": 18.8}, "structure": {"cell": {"a": 10.652, "c": 8.662}, "sites": [["Cs", "6c", 0.1455, 0.8545, 0], ["Cs", "6c", 0.4626, 0.5374, 0.3096], ["Mo", "2b", "1/3", "2/3", 0.7095], ["P", "2b", "1/3", "2/3", 0.9752], ["P", "6c", 0.214, 0.786, 0.6258]], "relaxed_in": "r²SCAN+rVV10", "starting_structure": "a calculated one from the Alexandria database"}, "ground_state": {"method": "r²SCAN+rVV10", "program": "dft", "energy_above_hull_meV_per_atom": 0, "magnetic_order": "none"}, "notes_on_the_results": {"notes": ["Every transition is moved up by 0.47 eV, which makes the least direct gap 1.20 eV, as in HSE06. The band gap in HSE06 is 1.01 eV, and without phonons nothing is absorbed between the two.", "The transition across r²SCAN+rVV10's least direct gap, at a point near k = (0.19, 0.19, 0), is forbidden or nearly so: its Kane energy 2|p|²/m is under 0.01 eV. The first transition at that point whose mean Kane energy is 1 eV or more lies 2.09 eV higher.", "Direct absorption that is under 1 per μm, but can still matter in a thick piece, begins at the least direct gap of 1.20 eV.", "Some polarisation reaches 1 per μm at 1.53 eV, and at 1.65 eV all of them do, a spread of 0.12 eV. By axis, it is first reached at 1.53 eV across c and 1.65 eV along c.", "Up to 8 eV, the mean ε₂, smoothed by 0.1 eV, has peaks of 7.3 at 2.3 eV, 4.9 at 3.1 eV, 5.3 at 4.1 eV and 5.4 at 5.2 eV.", "Light of 589 nm lies above the direct gap, so the index there is the real part of a complex one, which we haven't tested and which can change fast with the wavelength. The mean index doesn't rise from 656 nm to 486, where it is 3.67 and 2.15, so it has no Abbe number.", "Sunlight (AM1.5G) offers 47.5 mA/cm² above the band gap of 1.01 eV, of which a film 500 nm thick on a mirror, with no reflection at its front, absorbs 28.8 by direct transitions. With only the radiative loss of a perfect absorber with that gap, a film's efficiency would be 18.8%.", "The remaining notes are on the crystal's structure and ground state.", "At its size, the gap in r²SCAN+rVV10 is typically 20 to 40% too narrow, by our tests, and can be under half the real one."]}, "run_times": {"this_property": ["HSE06 single point with band energies (22 atoms, 3×3×3 k-mesh, bands at 5 k-points): 33 s on 32 vCPUs (AMD EPYC).", "r²SCAN+rVV10 single point with independent-particle optics (22 atoms, 4×4×4 k-mesh, 240 bands, k·p interpolation between the k-points): 1.7 min on 16 vCPUs (Intel Xeon).", "r²SCAN+rVV10 single point with independent-particle optics (22 atoms, 4×4×4 k-mesh, 1 k-point for the optics, 48 empty bands): 25 s on 16 vCPUs (AMD EPYC).", "Together these used 51 vCPU-minutes."]}}